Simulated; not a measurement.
{"formula": "Ba3Ag", "space_group": "Cmcm", "property": "surface energy and work function", "of": {"face": "(0 2 1)", "termination": "Ba, with Ag at 2.12 Å beneath it as cut"}, "method": {"name": "r²SCAN on a slab", "program": "dft", "known_error": "In our r²SCAN tests on four faces of Fe and Ni, work functions were 0.25 to 1.0 eV too low, and Fe's mean surface energy matched measurement; other magnets' are untested."}, "notes": ["The slab was started in the crystal's magnetic order, and no other was tried at the face.", "The surface stress is rough: in our test on one face of a metal, it went from 0.8 to 1.9 N/m with the mesh and the thickness.", "Layers, chains or molecules can stay where the learned potential left them, with forces under the limit, so the outer atoms' moves are unsure.", "The cut isn't flat, but goes round some atoms.", "The cut breaks 10.9 Ba–Ba (4.34 to 4.54 Å) and 3.1 Ba–Ag (4.09 to 4.11 Å) bonds per nm², for the two new faces together.", "The slab is bare and stoichiometric. A learned potential (PET-OMat) chose its cut and starting positions, from which r²SCAN relaxed it. A reconstruction may have been missed, and no other thickness was tried.", "The remaining notes are on the crystal's structure and ground state.", "r²SCAN can give a metal moments that are too large, or that the real one lacks, and can choose the wrong order."], "caution": "The crystal's structure or ground state is in some doubt; see the notes after the results.", "values": {"surface_energy_J_per_m2": 0.35, "work_function_eV": 2.34, "tensile_surface_stress_averaged_over_directions_N_per_m": 0.2, "outer_atoms_move_out_from_slab_middle_A": {"Ba": -0.14}}, "structure": {"cell": {"a": 4.631, "b": 14.967, "c": 11.608}, "sites": [["Ba", "4c", 0, 0.0844, 0.25], ["Ba", "8f", 0, 0.3591, 0.0721], ["Ag", "4c", 0, 0.7526, 0.25]], "relaxed_in": "r²SCAN", "starting_structure": "a calculated one from the Alexandria database", "slab": {"atoms": 16, "thickness_A": 12.6, "surface_cell": {"a": 4.63, "b": 14.0, "gamma": 80.5}}}, "ground_state": {"method": "r²SCAN", "program": "dft", "energy_above_hull_meV_per_atom": 9, "magnetic_order": "ferromagnetic", "kind_of_order_is_decided_in_this_method": false}, "notes_on_the_results": {"notes": ["The remaining notes are on the crystal's structure and ground state.", "The magnetic order is undecided, since a rougher run with opposed spins, which are slight within the atomic spheres, ended near or below parallel spins and wasn't followed up."]}, "run_times": {"this_property": ["The learned potential PET-OMat, first guess at the structure, which DFT may not use (8 atoms): 10 s on 4 vCPUs (Intel Xeon).", "The learned potential PET-OMat, screening and relaxations of candidate slabs, 3 runs (at most 96 atoms): from 21 s (1 face) to 2.5 min (13 faces) on 16 vCPUs (AMD EPYC), summing to 3.5 min.", "r²SCAN relaxation in a fixed cell, 3 runs (spin-polarised, cell with vacuum): from 1.9 min (8 atoms, 64 k-points, 5 steps) to 7.0 min (16 atoms, 24 k-points, 7 steps) on 16 vCPUs, summing to 12 min.", "r²SCAN single point, 6 runs (spin-polarised): from 2.2 min (8 atoms, 504 k-points) to 4.2 min (8 atoms, 528 k-points) on 16 vCPUs, summing to 19 min.", "Together these used 9.0 vCPU-hours.", "These runs were for 3 cuts of its faces together."]}}